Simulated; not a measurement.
{"material": "amorphous B₃₇N₃₁C₂₇H₅ at 2.925 g/cm³", "nominal_atomic_percent": {"B": 37.0, "C": 27.0, "H": 5.0, "N": 31.0}, "how_its_cells_were_made": "Learned potentials (NEPs) cooled 6 melts of about 104 atoms (starting temperature 4000 K) at 8.8 to 560 K/ps, at the stated density. Of several coolings of each, the amorphous one of lowest energy was annealed by the learned potential PET-MAD. The amorphous ones were 5 from NEP89. VASP, in r²SCAN+rVV10 without spin, then relaxed each glass's atoms at 0 K. Springs hindered gas molecules from forming while it was hot. The density is an input. So fast a quench leaves far more dangling bonds than a real film has, and the composition may really crystallise or unmix.", "remarks": ["Some of these results are doubtful; see the notes after them."], "cell": "Number 5 of 5. One cell's values scatter about the glass's.", "atoms_in_the_cell": {"B": 37, "C": 28, "H": 5, "N": 32}, "structure": {"method": "A learned potential's quench, last relaxed in r²SCAN+rVV10 by our DFT code.", "cubic_cell_side_angstrom": 8.773, "positions_angstrom": {"B": [[8.41, 2.18, 3.79], [7.09, 2.04, 5.73], [7.35, 5.54, 0.03], [1.34, 7.53, 0.43], [5.03, 4.86, 6.26], [8.04, 4.79, 2.2], [4.51, 8.18, 3.79], [5.12, 2.09, 2.24], [4.83, 3.86, 3.74], [0.16, 6.98, 7.32], [2.3, 4.07, 5.71], [1.58, 1.28, 0.06], [3.95, 6.0, 2.62], [7.92, 7.18, 1.84], [0.41, 8.29, 6.42], [1.88, 4.66, 3.35], [0.2, 0.06, 1.93], [5.0, 1.26, 4.74], [8.69, 2.4, 7.42], [5.45, 5.96, 4.42], [3.1, 0.11, 1.47], [0.29, 7.2, 5.07], [2.33, 4.25, 1.52], [0.03, 3.26, 1.21], [6.85, 8.04, 4.7], [5.01, 2.61, 7.03], [2.23, 8.76, 4.46], [3.76, 6.95, 0.47], [8.38, 0.08, 8.01], [1.3, 6.51, 2.81], [2.01, 1.74, 6.33], [7.05, 3.14, 2.06], [3.55, 2.33, 0.3], [5.08, 4.31, 1.26], [1.88, 3.69, 8.15], [2.78, 2.32, 3.79], [6.61, 0.69, 2.75]], "C": [[3.77, 5.89, 8.13], [7.44, 6.51, 7.56], [8.21, 8.52, 5.16], [2.37, 5.95, 7.41], [7.9, 2.92, 8.68], [2.06, 3.26, 2.76], [7.93, 6.0, 5.06], [0.9, 1.21, 2.76], [6.46, 7.57, 7.49], [4.35, 4.56, 8.58], [7.56, 5.61, 6.42], [8.26, 1.19, 5.0], [5.39, 0.72, 1.67], [4.43, 6.22, 6.76], [5.22, 7.41, 7.0], [4.7, 0.57, 8.09], [4.39, 8.47, 2.19], [3.09, 6.74, 6.21], [7.62, 4.37, 6.88], [8.46, 3.54, 4.75], [2.78, 6.35, 4.82], [3.24, 8.3, 6.21], [5.78, 0.44, 0.24], [6.86, 8.62, 8.36], [8.42, 4.83, 4.33], [4.36, 8.48, 7.15], [8.01, 3.23, 6.16], [0.85, 2.53, 2.36]], "H": [[8.27, 1.19, 7.28], [0.83, 5.17, 0.26], [0.36, 1.55, 5.53], [5.64, 6.83, 1.56], [7.04, 2.27, 0.03]], "N": [[4.65, 7.07, 1.63], [3.69, 0.09, 4.88], [0.63, 7.33, 1.8], [4.18, 6.67, 3.99], [7.39, 5.86, 1.45], [1.7, 7.22, 4.23], [5.67, 1.93, 5.9], [5.28, 4.59, 4.87], [2.03, 4.59, 7.01], [2.5, 5.67, 2.29], [1.45, 2.26, 7.67], [5.78, 3.11, 1.41], [6.69, 6.63, 4.45], [2.7, 1.37, 0.89], [2.06, 0.98, 3.47], [2.69, 7.77, 0.72], [7.47, 4.25, 8.24], [2.47, 2.66, 5.36], [1.87, 0.23, 6.12], [4.69, 4.74, 2.55], [3.23, 3.73, 0.32], [4.47, 2.36, 3.62], [5.86, 0.15, 4.08], [2.45, 5.01, 4.65], [4.95, 3.97, 7.35], [0.62, 0.26, 0.28], [1.07, 4.21, 0.63], [0.36, 5.2, 3.13], [7.57, 8.46, 2.23], [4.26, 1.87, 7.98], [1.23, 6.49, 8.13], [7.21, 2.07, 2.95]]}}, "density": {"method": "It's an input.", "g_per_cm3": 2.92}, "pressure": {"method": "The static pressure at that density, in r²SCAN+rVV10 by our DFT code.", "known_error": "It was within 1.5 GPa of VASP's in 19 films. It depends on the quench, and isn't a prediction of a deposited film's stress.", "caution": "Some of these results are doubtful; see the notes after them.", "gpa": 15.3, "notes_on_the_results": {"caution": ["At this density the quenched network is strongly compressed, so the values below aren't those of a film that is free of stress."]}}, "thermal_conductivity": {"method": "Calculated by the harmonic theory of Allen and Feldman, in r²SCAN+rVV10 without spin, by our plane-wave PAW DFT code. That relaxed the cell's atoms again at its volume, to 0.003 eV/Å, and found its force constants by perturbation theory, at 500 eV and the k-point (¼, ¼, ¼). They were interpolated to 4×4×4 wavevectors, with the long-ranged forces of the Born charges. A mode's diffusivity sums its couplings to the others by the heat flux, and we gave that sum's delta function a Gaussian's standard deviation of 2.7 meV, which is four spacings of the lower half of the modes. The modes have Bose–Einstein statistics, and the structure is frozen at every temperature. Anharmonicity, the long free paths of sound waves, any electrons' heat and a film's interfaces are left out.", "known_error": "It failed its check, and can read far too low. For 17 films of silicon nitride, silicon and carbon at room temperature, it gave a median 0.7 of the measured value, and 0.4 to 1.0 for eight in ten. It told them apart no better than one constant does. Hydrogenated silicon came out at a third of the measured value, and a bulk diamond-like carbon at under a tenth. Three carbon films read 0.8 to 1.5 at room temperature, and 0.4 to 0.9 at 100 K.", "cautions": ["Some of these results are doubtful; see the notes after them."], "at_300_k_w_per_m_k": 1.88, "along_x_y_and_z_at_300_k_w_per_m_k": [1.52, 2.26, 1.87], "by_temperature_w_per_m_k": {"100 K": 0.464, "150 K": 0.86, "200 K": 1.25, "250 K": 1.59, "300 K": 1.88, "400 K": 2.31, "500 K": 2.59, "600 K": 2.78}, "notes_on_the_results": {"cautions": ["In this cell, halving or doubling the Gaussian changes the value at 300 K by 12%.", "In this cell, halving or doubling the Gaussian changes the value at 100 K by 36%."]}}, "dielectric_response": {"method": "Perturbation theory in r²SCAN+rVV10 by our DFT code, on a shifted 2×2×2 mesh, with the ions' part from the harmonic modes at Γ. One soft mode can dominate that part in a cell.", "known_error": "These weren't checked against measurements, and defect levels in a quenched cell's gap can inflate them. In 16 cells the electronic constant was a median 7% above that of a method in VASP, and the static one 11%.", "electronic_dielectric_constant": 6.31, "static_dielectric_constant": 9.51, "mean_born_charges_e": {"B": 1.94, "C": -0.15, "H": 0.08, "N": -2.12}}, "notes_on_the_results": {"remarks": ["1 of the 6 melts ended with crystallites or stacked layers, and is left out."]}, "run_times": ["r²SCAN+rVV10 relaxation, perturbation theory with a field and Allen–Feldman sums in our DFT code (102 atoms): 374 s on 16 vCPUs (AMD EPYC)."]}